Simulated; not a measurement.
{"formula": "Cu5Mn2O10", "space_group": "P-1", "property": "magnetic ordering temperature, exchange couplings and magnons", "method": {"name": "r²SCAN linear response, with a classical Monte Carlo", "program": "The DFT code and UppASD 6.0.2"}, "notes": ["The spins are turned slightly, with all the electrons free to relax, and the energy is mapped on E = −Σ J e·e over pairs of unit vectors, so a positive J favours parallel spins.", "The magnons are from linear spin-wave theory without anisotropy.", "The response leaves out the U with which the crystal was relaxed.", "The Curie–Weiss temperature is much rougher than an ordering temperature, and can have the wrong sign where couplings compete.", "A coupling's neighbours are the number of such pairs that an atom of its first site has, on average.", "An element's sites are numbered as they come in the structure.", "The remaining notes are on the crystal's structure and ground state.", "In our tests on ten oxides and oxychlorides of divalent Cu, the gap in r²SCAN with a U missed measured ones by 0.4 eV on average, and was from 1.0 too narrow to 0.4 too wide.", "r²SCAN+U can choose the wrong magnetic order, or give one to a crystal that really has none.", "Where Cu is beyond divalent, the gap and the moments can be false: r²SCAN with a U gave both to LaCuO₃, whose films are paramagnetic metals (Wang et al., arXiv:2504.07369, 2025)."], "values": {"neel_temperature_K": 194, "mean_field_temperature_K": 329, "curie_weiss_temperature_K": -272, "model_keeps_the_order": true, "magnon_bandwidth_meV": 240, "fastest_magnon_speed_km_per_s": 44, "slowest_magnon_speed_km_per_s": 26, "mean_spins_with_what_they_induce_μB": {"Cu1": 0.77, "Cu2": 0.74, "Cu3": 0.82, "Mn": 1.73}, "chief_couplings": [{"pair": "Cu1–Cu3", "distance_Å": 2.81, "neighbours": 2, "spins": "parallel", "J_meV": 2.7}, {"pair": "Cu3–Cu3", "distance_Å": 2.88, "neighbours": 1, "spins": "parallel", "J_meV": 5.4}, {"pair": "Cu3–Cu3", "distance_Å": 2.98, "neighbours": 1, "spins": "opposed", "J_meV": 0.48}, {"pair": "Cu2–Cu2", "distance_Å": 3.03, "neighbours": 1, "spins": "opposed", "J_meV": -8.7}, {"pair": "Cu3–Mn", "distance_Å": 3.04, "neighbours": 1, "spins": "opposed", "J_meV": -25.5}, {"pair": "Cu3–Mn", "distance_Å": 3.37, "neighbours": 1, "spins": "opposed", "J_meV": -11.3}, {"pair": "Cu1–Mn", "distance_Å": 3.07, "neighbours": 2, "spins": "opposed", "J_meV": -25.2}, {"pair": "Cu2–Mn", "distance_Å": 3.08, "neighbours": 1, "spins": "parallel", "J_meV": -7.4}, {"pair": "Cu2–Mn", "distance_Å": 3.19, "neighbours": 1, "spins": "opposed", "J_meV": -38.6}, {"pair": "Cu2–Cu3", "distance_Å": 3.36, "neighbours": 1, "spins": "opposed", "J_meV": -8.8}, {"pair": "Cu2–Cu3", "distance_Å": 3.47, "neighbours": 1, "spins": "opposed", "J_meV": -10.9}]}, "structure": {"cell": {"a": 5.239, "b": 5.303, "c": 7.746, "alpha": 91.37, "beta": 97.51, "gamma": 110.73}, "sites": [["Cu", "1a", 0, 0, 0], ["Cu", "2i", 0.2417, 0.1235, 0.6442], ["Cu", "2i", 0.4259, 0.7269, 0.9274], ["Mn", "2i", 0.1401, 0.4486, 0.2931], ["O", "2i", 0.1221, 0.1644, 0.3985], ["O", "2i", 0.1596, 0.4953, 0.742], ["O", "2i", 0.2341, 0.3825, 0.094], ["O", "2i", 0.3086, 0.0344, 0.8845], ["O", "2i", 0.3836, 0.7233, 0.3887]], "relaxed_in": "r²SCAN+U (U = 3 eV on Cu and 1.7 eV on Mn)", "starting_structure": "a calculated one from the Open Quantum Materials Database"}, "ground_state": {"method": "r²SCAN+U", "program": "dft", "energy_above_hull_meV_per_atom": 152, "magnetic_order": "antiferromagnetic"}, "notes_on_the_results": {"notes": ["In this calculation it is an insulator. The moment on O4 (0.17 μB) counts as induced, and not as a spin. Induced moments are by Hirshfeld's partitioning.", "All of one atom's couplings add up to: Cu1 +79.7, Cu2 +85.2, Cu3 +67.4, Mn +101 meV. In such a sum each counts as positive where it favours this order. The model fades them out between 7 and 14 Å, and each sum is of the faded ones, though the chief couplings are given whole. In the model, parallel spins lie 79 meV per spin above this order, with the structure held.", "In the model this order is stable against every small turn, so no spiral, canting or other order lies lower.", "The response is on a k-mesh of 96 points, with a smearing of 0.05 eV.", "With the same couplings, quantum spins that all had one S would have mean-field and Curie–Weiss temperatures (S + 1)/S times as large as these classical ones. But the model's moments differ in size, and if the real spins do too, no such factor holds.", "For Cr, Mn, Fe and Ni, r²SCAN's couplings are usually too strong (judging by Alaei et al., arXiv:2504.15764). Classical spins order too low, which partly hides that in the temperature.", "On Cu, r²SCAN's magnons are probably too high, as Sr₂CuO₂Cl₂'s are by nearly half."]}, "run_times": {"this_property": ["r²SCAN single point (34 atoms, 45 k-points, spin-polarised, light settings): 45 s on 16 vCPUs (AMD EPYC).", "r²SCAN single point with exchange couplings (34 atoms, 96 k-points, spin-polarised): 5.7 min on 16 vCPUs (Intel Xeon).", "UppASD, classical Heisenberg Monte Carlo temperature scan with the model's ground state and spin waves (14 spins and 2,844 couplings per cell, supercells of some thousands of spins): 3.2 min on 2 vCPUs (AMD EPYC).", "Together these used 1.8 vCPU-hours."]}}